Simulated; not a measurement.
{"formula": "Ba3Ag8Zn3", "space_group": "Immm", "property": "Bader charges", "method": {"name": "r²SCAN, with Bader's analysis of the density", "program": "our DFT code", "known_error": "In our tests on over 100 crystals, our DFT code's and VASP's mean charges of an element differed by 0.01 e in the median, and by about 0.3 e at most, in perchlorates, where our DFT code's match a calculation with all the electrons."}, "notes": ["Sites are numbered by element in the order of the structure's list, and are given only where an element's atoms differ by 0.05 e or more.", "A Bader charge is not an oxidation state: in a salt it's usually smaller, and in an alloy it also counts how the atoms share the space.", "Our own script averages the atoms' charges, and gives any maximum of the density on a bond between two like atoms of a non-metal or metalloid to those atoms.", "Electrons between the atoms, as in an electride, count as an atom's unless the density has a maximum there."], "values": {"mean_charges_e": {"Ba": 1.24, "Ag": -0.47, "Zn": 0.0}, "charges_of_unlike_sites_e": {"Ba1": 1.28, "Ba2": 1.22, "Ag1": -0.44, "Ag2": -0.49, "Zn1": -0.07, "Zn2": 0.04}, "mean_basin_volumes_Å3": {"Ba": 26.8, "Ag": 24.3, "Zn": 19.2}}, "structure": {"cell": {"a": 4.806, "b": 10.224, "c": 13.546}, "sites": [["Ba", "2a", 0, 0, 0], ["Ba", "4i", 0, 0, 0.306], ["Ag", "8l", 0, 0.2883, 0.1124], ["Ag", "8l", 0, 0.3466, 0.3257], ["Zn", "2d", 0.5, 0, 0.5], ["Zn", "4h", 0, 0.2283, 0.5]], "relaxed_in": "r²SCAN", "starting_structure": "a calculated one from the Alexandria database"}, "ground_state": {"method": "r²SCAN", "program": "our DFT code", "energy_above_hull_meV_per_atom": 65, "magnetic_order": "none"}, "run_times": {"this_property": ["Our DFT code, r²SCAN single point with Bader charges (14 atoms, 288 k-points): 43 s on 16 vCPUs (Intel Xeon)."]}}